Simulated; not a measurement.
{"formula": "AuZn2", "space_group": "Cmcm", "property": "optical response and colour of a metal", "method": {"name": "r²SCAN", "program": "dft", "known_error": "In our tests on 21 metals, its reflectance near 633 nm missed the measured one by 4 percentage points in the median, but by 19 to 28 in copper, TiN and AuAl₂, and in an earlier test by 38 in VN."}, "notes": ["The spectrum is that of independent particles, without local fields or spin–orbit coupling. The free electrons' damping isn't calculated, but taken as 0.1 eV. The transitions between bands are smeared by 0.1 eV, and their lifetimes, which would smooth peaks and dips, are left out.", "A reflectance is a flat surface's at normal incidence, and the colour is that of its mirror reflection in daylight. They and ε are means over polarisations. The film is free-standing and has that mean ε, and the sunlight is AM1.5G. The sphere is far smaller than the wavelength, and a value for a range is a mean over photon energy. The dip is the lowest clear local minimum from 390 to 750 nm, and its place is only rough.", "r²SCAN puts the filled d bands of Au too high, so any transitions from them begin too low, in a true metal by some tenths of an eV.", "The lowest plasmon is taken as the first energy at which ε₁ rises through zero with an ε₂ under 2, or under 5 if that zero is sharp. The strongest peak of energy loss can lie far higher. Over 8 eV ε₁ often grazes zero, so the plasmon can be many eV wide, and another zero could have counted. Its energy hasn't been tested against measurement."], "values": {"unscreened_plasma_energy_of_free_electrons_eV": 8.36, "least_unscreened_plasma_energy_over_polarisations_eV": 7.79, "polarisation_of_plasmon_and_onset": "along c", "lowest_plasmon_eV": 11.95, "interband_onset_eV": null, "reflectance_percent": {"450 nm": 65, "550 nm": 60, "633 nm": 70, "650 nm": 71}, "permittivity_at_633_nm": {"ε1": -13, "ε2": 18}, "dip_in_reflectance": {"wavelength_nm": 550, "reflectance_percent": 60}, "interband_ε2": {"0.5 eV": 28, "0.75 eV": 22, "1 eV": 25, "1.25 eV": 31, "1.5 eV": 19, "2 eV": 17, "3 eV": 14, "5 eV": 4.1}, "plasmonic_quality_−ε1/ε2_at_633_nm": 0.72, "colour_CIELAB": {"L*": 83, "a*": 5, "b*": -2, "C*": 6}, "sunlight_absorbed_by_an_opaque_piece_percent": 25, "daylight_through_a_10_nm_film_percent": 22, "width_of_hyperbolic_range_eV": 0.0, "absorption_of_a_small_sphere_in_water_um2_per_um3": {"400 to 700 nm": 13, "700 to 1350 nm": 2.8}, "mean_interband_ε2_from_800_to_2500_nm": 25}, "structure": {"cell": {"a": 8.238, "b": 4.925, "c": 4.481}, "sites": [["Au", "4c", 0, 0.2003, 0.25], ["Zn", "8g", 0.1701, 0.6791, 0.25]], "relaxed_in": "r²SCAN", "starting_structure": "a calculated one from the Open Quantum Materials Database"}, "ground_state": {"method": "r²SCAN", "program": "dft", "energy_above_hull_meV_per_atom": 4, "magnetic_order": "none"}, "notes_on_the_results": {"notes": ["The free electrons' plasma energy is 8.36 eV (8.5 along a, 7.8 along b and 8.7 along c). The plasmon is given for light polarised along c, where the crystal conducts best. With the transitions between bands, the lowest plasmon lies at 11.95 eV, where that polarisation's ε₁ rises through zero and ε₂, with the free electrons' part, is 1.7.", "Up to 8 eV, the mean ε₂ of the transitions between bands has a local peak of 32 at 1.2 eV. For light polarised along c, the ε₂ of the transitions between bands is already over 1 at 0.3 eV, the lowest energy that is looked at, so no onset is given. A clear window, in which it stays under 1 just above the plasmon, is looked for only where the plasmon lies under 5 eV.", "At 633 nm, depending on the polarisation, it reflects 68% along a, 68% along b and 74% along c, a contrast of 6 points.", "Between 0.5 and 5 eV, a small sphere of it in water absorbs with its most prominent peak at 2.11 eV, where its cross-section for each volume is 15 μm² per μm³ and ε is −3.3 + 7.7i for the polarisation that absorbs most. By 5 eV that cross-section has risen further, to 130. The sphere's plasmon needs ε₁ near −3.5 and a small ε₂.", "From 2.19 eV to 2.54 eV, ε₁ is negative for one polarisation and positive for another. But to count as hyperbolic it has to be larger in size than ε₂ in both, and no such range is 0.05 eV wide. Within that stretch it comes nearest at 2.28 eV, where ε is 2.4 + 13i along a, −15 + 23i along b and −12 + 17i along c."]}, "run_times": {"this_property": ["r²SCAN single point with independent-particle optics (6 atoms, 672 k-points, 336-point k-mesh for the optics, 73 bands, k·p interpolation between the k-points): 62 s on 4 vCPUs (AMD EPYC)."]}}